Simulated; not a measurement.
{"formula": "Ca3MgSe4", "space_group": "P4/mmm", "property": "band gap under pressure", "method": {"name": "r²SCAN+rVV10, from cells of slightly less and more volume with the shape and atoms relaxed, at 0 K", "program": "dft", "known_error": "In our tests of r²SCAN on nine mostly stiff crystals without moments, the gap's dE/d ln V was on average 1.0 eV from the measured one and its dE/dP 7 meV per GPa, though a soft crystal's error per GPa can be many times that."}, "notes": ["The remaining notes are on the crystal's structure and ground state.", "The gap in r²SCAN+rVV10 is typically 20 to 30% too narrow, by our tests."], "structure": {"cell": {"a": 4.118, "c": 11.569}, "sites": [["Ca", "1a", 0, 0, 0], ["Ca", "2h", 0.5, 0.5, 0.2546], ["Mg", "1b", 0, 0, 0.5], ["Se", "1c", 0.5, 0.5, 0], ["Se", "1d", 0.5, 0.5, 0.5], ["Se", "2g", 0, 0, 0.2596]], "relaxed_in": "r²SCAN+rVV10", "starting_structure": "a calculated one, made by putting other elements into a structure from the Materials Project or the Crystallography Open Database and relaxing it with the learned potential PET-OMat"}, "values": {"gap_slope_with_pressure_meV_per_GPa": -45.9, "gap_slope_with_log_volume_eV": 2.57, "least_direct_gap_slope_with_log_volume_eV": 2.57, "hydrostatic_bulk_modulus_GPa": 56.1}, "ground_state": {"method": "r²SCAN+rVV10", "program": "dft", "energy_above_hull_meV_per_atom": 34, "band_gap_eV": 2.44, "magnetic_order": "none"}, "notes_on_the_results": {"notes": ["With 2% less and more volume (steps of 0.02 in ln V), and the shape and atoms relaxed, the pressure changes by +1.17 and −1.07 GPa, which is a bulk modulus of 56.1 GPa. Each 1% of volume changes a by 0.34% and c by 0.33%.", "The r²SCAN+rVV10 gap changes by −53 meV when squeezed and by +50 meV when stretched, so dE/d ln V is 2.57 eV and dE/dP is −45.9 meV per GPa.", "The gap stays direct, so the least direct gap has nearly the same slope."]}, "run_times": {"this_property": ["r²SCAN+rVV10 relaxation in a fixed cell, 5 runs (8 atoms, 196 k-points): from 6 s (1 step) to 11 s (4 steps) on 16 vCPUs (AMD EPYC), summing to 40 s.", "r²SCAN+rVV10 single point with band energies, 3 runs (8 atoms, 50 k-points, bands at 30 k-points): 11 to 12 s each on 4 vCPUs (AMD EPYC), summing to 34 s.", "Together these used 13 vCPU-minutes."]}}